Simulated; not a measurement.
{"subject": "A step of wet etching: the Si–O bond of Si(OH)F₂–OSi(OH)₃, attacked in water by HF, with 3 further water molecules", "context": "The cluster is a free molecule that stands for one site of SiO₂, with no lattice to hold it. The etchant is met in dilute HF. Clusters and etchants are crossed systematically, so this needn't be a workable etch, and one step's rate isn't a film's etch rate.", "cluster_smiles": "O[Si](O)(O)[O:2][Si:1](O)(F)F", "etchant_smiles": "[FH:3]", "numbered_atoms": "1 is the centre, 2 leaves it, and 3 or an atom like it attacks. Protons on N, O, S and halogens are free to move, so the names are of the starting forms.", "total_charge": 0, "method": {"search": "A learned potential (OrbMol-v2), with a correction for the solvent that we fitted to DFT, searched at random for the complexes, intermediates and saddles, with protons passing directly or by way of the other molecules. It kept only paths on which the named etchant breaks the named bond, though a water may bind the centre too, and which leave the cluster's other bonds whole. So an attack by another of the molecules, on another bond or on a capping group may be faster. Most of that search ran on a quicker network that we taught to copy the potential, which then refined the lowest. All structures are closed shells, so no path by way of radicals, or of the solid's own electrons and holes, was searched.", "structures_and_vibrations": "B3LYP-D4 in PySCF, in a C-PCM continuum of water with SMD's radii (but at least 2 Å for metals), then converged the lowest candidates, followed each saddle downhill to both its ends by relaxations in short steps, and gave the vibrations, by differences of its forces. Its basis is def2-SVP on H to F, and def2-TZVP on heavier atoms without the main groups' f functions, with diffuse functions on N, chalcogens and halogens. Every structure, vibration and energy here is from DFT or beyond. ", "energies": "Final energies are single points by PySCF, in the def2-TZVPD basis with density fitting, in SMD's continuum of water at 25 °C, with SMD18's radii for Br and I and at least 2 Å for each metal. Elements past Kr have def2's scalar-relativistic core potentials, and there is no other relativity, no spin–orbit coupling and no counterpoise correction. The second continuum is C-PCM, with 1.2 times the van der Waals radii (1.32 Å for H, and at least 2.4 Å for metals) and no surface tensions. The values in a vacuum are on the same structures. There most ions with two or more negative charges don't bind their last electrons, which only the basis holds in. CCSD(T) is a composite estimate of its basis limit in a vacuum, with ωB97M-V's solvation energy added: Hartree–Fock in quadruple zeta, MP2's correlation extrapolated from triple and quadruple zeta (both by PySCF), and Psi4's DLPNO-CCSD(T) less its local MP2 in triple zeta, with its normal cut-offs, but for a tight one on pairs and looser ones on triples. The bases are jun-cc-pV(n+d)Z for H, B to F and Al to Cl, cc-pwCVnZ for the d block, and aug-cc-pwCVnZ less its highest diffuse shell for the heavier p block, with core potentials from Cu on. The d block's outer cores and the heavier p block's d shells are correlated, and other cores are frozen. On 14 small reactions of ours, the local approximation was 0.014 eV (0.6% of their mean size) from canonical CCSD(T) on average, and at most 0.04 eV (3%), and bound every complex a little too weakly.", "charges_and_bond_orders": "Charges, Wiberg's bond orders (both in intrinsic atomic orbitals) and frontier levels are ωB97M-V's in SMD. Atoms are numbered by their lines in that point's own structure, and angles are in degrees.", "free_energies": "A free energy adds to each method's energy the zero-point and thermal terms of a rigid rotor and harmonic oscillator, with Grimme's free-rotor entropy for soft modes, at 1 mol/L. Each state is the lowest arrangement that was found for it, with no symmetry number or entropy of conformers, so values are for one bond. Changes of conformer and of hydrogen bonds, the moves of protons away from an intermediate's centre or within the reactants' and products' complexes, and a metal's uptake of water are all taken to be fast.", "barriers_and_rates": "The barrier is the largest rise in free energy along the path, from the separate reactants, their complex, or any intermediate that is reached before that rise's top. B3LYP-D4, with estimated thermal terms, judges which minima off the path are so reached. But where such a minimum seemed deep enough to raise the barrier, and its way in lay within about 30 kJ/mol of that top, ωB97M-V at 25 °C settles it for all methods. Every method's barrier is along the path that is lowest by ωB97M-V, which needn't be its own lowest. Rates are Eyring's, with no tunnelling or recrossing. The continuum is that of pure water at 25 °C at every temperature, which is a rough stand-in for a hot or concentrated bath, and its own entropy is counted in the energy. Bringing molecules together costs a gas's entropy here, so a barrier from the separate reactants probably grows too fast with temperature, by roughly 15 kJ/mol in 100 K, and these rates give no reliable activation energy."}, "known_errors": "These calculations missed their check against measurements, in every method. On 31 measured rates of molecules in water, ωB97M-V's barriers are 13 kJ/mol (17%) off on average, which is over a hundredfold in rate. It orders 49 of 53 clearly different pairs of molecules' rates rightly, but its differences are about as far off as the measured ones are large. Against 19 etch rates of Si, Ge and their compounds, each taken as one site's barrier, it's 27 kJ/mol (30%) off, and orders only 16 of 21 clear pairs rightly, so it doesn't predict selectivities. Its 22 activation energies are 30 kJ/mol (51%) too low on average. No molecule tested an oxidation, fluoride's attack on Si, or any bond of Si or Ge but Si–O, and nothing tested HfO₂, ZrO₂, a low-k film or any III–V compound but AlN. For Si–O bonds, ωB97M-V's barriers are 13 kJ/mol (19%) too high on average for four methylsiloxanes with H₃O⁺ and OH⁻, but 30 (30%) too low against six etch rates of silica. In our own tests, three new searches in place of the one, with an earlier and less thorough way of following them up, moved 102 barriers by 4 kJ/mol (6%) on average, 13 of them by over 10, and by at most 26. Converging and vibrating the structures again in a triple-zeta basis on every atom moved 21 smaller cases' barriers by 1.2 kJ/mol (1.4%) on average, and by at most 4. The forces leave out the grid's response. Adding it, on a finer grid, moved 34 structures' free energies by 0.3 kJ/mol on average (0.4% of a typical barrier), and by at most 3.", "separate_reactants": {"about": "The zero of every level is the cluster alone at 1 mol/L, and the etchant together with its waters at 1 mol/L, each in the continuum.", "cluster": {"centre": "Si6", "centre's_charge": 2.1, "centre's_neighbours": [{"atoms": "Si6–O5", "group": "O(Si), which leaves", "length_ang": 1.592, "bond_order": 0.76, "charge": -1.03, "hydrogen_bonds_accepted": 0}, {"atoms": "Si6–O7", "group": "OH", "length_ang": 1.607, "bond_order": 0.8, "charge": -0.91, "hydrogen_bonds_accepted": 0, "angle_from_the_leaving_atom": 111}, {"atoms": "Si6–F8", "group": "F", "length_ang": 1.597, "bond_order": 0.64, "charge": -0.58, "hydrogen_bonds_accepted": 0, "angle_from_the_leaving_atom": 110}, {"atoms": "Si6–F9", "group": "F", "length_ang": 1.595, "bond_order": 0.65, "charge": -0.57, "hydrogen_bonds_accepted": 0, "angle_from_the_leaving_atom": 109}], "highest_filled_eV": -11.676, "lowest_empty_eV": 0.455}, "etchant_with_its_waters": {"molecules": "HF + 3 H₂O", "highest_filled_eV": -11.694}}, "mechanism": "associative: the centre takes a new group, and the bond breaks afterwards", "lowest_path_found": [{"point": "the reactants' complex", "molecules": "Si₂H₄O₅F₂ + HF + 3 H₂O", "free_energy_at_25_C_kJ_per_mol": {"ωB97M-V": 8.9, "PBE0-D3(BJ)": 0.2, "r²SCAN-D4": -1.9, "LC-ωPBE-D3(BJ)": 7.7, "ωB97M-V in C-PCM": 11.8}, "energy_without_thermal_terms_by_ωB97M-V_kJ_per_mol": -48.8, "centre": "Si6", "centre's_charge": 2.08, "centre's_neighbours": [{"atoms": "Si6–O5", "group": "O(Si), which leaves", "length_ang": 1.598, "bond_order": 0.76, "charge": -1.02, "hydrogen_bonds_accepted": 0}, {"atoms": "Si6–O7", "group": "OH", "length_ang": 1.603, "bond_order": 0.81, "charge": -0.92, "hydrogen_bonds_accepted": 1, "angle_from_the_leaving_atom": 116}, {"atoms": "Si6–F8", "group": "F", "length_ang": 1.598, "bond_order": 0.64, "charge": -0.58, "hydrogen_bonds_accepted": 0, "angle_from_the_leaving_atom": 108}, {"atoms": "Si6–F9", "group": "F", "length_ang": 1.595, "bond_order": 0.64, "charge": -0.58, "hydrogen_bonds_accepted": 0, "angle_from_the_leaving_atom": 109}]}, {"point": "saddle 1", "what": "Between the two ends of its descents, Si6–F10 forms.", "unstable_mode_per_cm": "213i", "that_mode_mostly_changes": ["Si6–F10"], "free_energy_at_25_C_kJ_per_mol": {"ωB97M-V": 32.4, "PBE0-D3(BJ)": 30.8, "r²SCAN-D4": 24.2, "LC-ωPBE-D3(BJ)": 35.3, "ωB97M-V in C-PCM": 34.8}, "energy_without_thermal_terms_by_ωB97M-V_kJ_per_mol": -34.0, "centre": "Si6", "centre's_charge": 2.04, "centre's_neighbours": [{"atoms": "Si6–O5", "group": "O(Si), which leaves", "length_ang": 1.61, "bond_order": 0.73, "charge": -1.02, "hydrogen_bonds_accepted": 0}, {"atoms": "Si6–O7", "group": "OH", "length_ang": 1.633, "bond_order": 0.75, "charge": -0.89, "hydrogen_bonds_accepted": 1, "angle_from_the_leaving_atom": 120}, {"atoms": "Si6–F8", "group": "F", "length_ang": 1.598, "bond_order": 0.64, "charge": -0.57, "hydrogen_bonds_accepted": 0, "angle_from_the_leaving_atom": 113}, {"atoms": "Si6–F9", "group": "F", "length_ang": 1.625, "bond_order": 0.59, "charge": -0.6, "hydrogen_bonds_accepted": 0, "angle_from_the_leaving_atom": 102}, {"atoms": "Si6–F10", "group": "F", "length_ang": 2.306, "bond_order": 0.18, "charge": -0.64, "hydrogen_bonds_accepted": 1, "angle_from_the_leaving_atom": 83}]}, {"point": "intermediate 1", "what": "an adduct", "molecules": "Si₂H₄O₅F₃⁻ + H₃O⁺ + 2 H₂O", "free_energy_at_25_C_kJ_per_mol": {"ωB97M-V": 6.9, "PBE0-D3(BJ)": 5.8, "r²SCAN-D4": -0.2, "LC-ωPBE-D3(BJ)": 8.6, "ωB97M-V in C-PCM": 18.0}, "energy_without_thermal_terms_by_ωB97M-V_kJ_per_mol": -68.6, "centre": "Si6", "centre's_charge": 2.02, "centre's_neighbours": [{"atoms": "Si6–O5", "group": "O(Si), which leaves", "length_ang": 1.651, "bond_order": 0.67, "charge": -1.03, "hydrogen_bonds_accepted": 0}, {"atoms": "Si6–O7", "group": "OH", "length_ang": 1.687, "bond_order": 0.66, "charge": -0.86, "hydrogen_bonds_accepted": 1, "angle_from_the_leaving_atom": 120}, {"atoms": "Si6–F8", "group": "F", "length_ang": 1.636, "bond_order": 0.6, "charge": -0.6, "hydrogen_bonds_accepted": 0, "angle_from_the_leaving_atom": 117}, {"atoms": "Si6–F9", "group": "F", "length_ang": 1.699, "bond_order": 0.51, "charge": -0.65, "hydrogen_bonds_accepted": 0, "angle_from_the_leaving_atom": 93}, {"atoms": "Si6–F10", "group": "F", "length_ang": 1.719, "bond_order": 0.48, "charge": -0.62, "hydrogen_bonds_accepted": 1, "angle_from_the_leaving_atom": 92}]}, {"point": "saddle 2", "what": "Between the two ends of its descents, H17 moves from O13 to O5.", "unstable_mode_per_cm": "580i", "that_mode_mostly_changes": ["O13–H17", "O5–H17"], "free_energy_at_25_C_kJ_per_mol": {"ωB97M-V": 26.8, "PBE0-D3(BJ)": 28.8, "r²SCAN-D4": 18.5, "LC-ωPBE-D3(BJ)": 30.9, "ωB97M-V in C-PCM": 31.6}, "energy_without_thermal_terms_by_ωB97M-V_kJ_per_mol": -40.4, "centre": "Si6", "centre's_charge": 2.03, "centre's_neighbours": [{"atoms": "Si6–O5", "group": "OH(Si), which leaves", "length_ang": 1.826, "bond_order": 0.45, "charge": -0.92, "hydrogen_bonds_accepted": 0}, {"atoms": "Si6–O7", "group": "OH", "length_ang": 1.66, "bond_order": 0.71, "charge": -0.88, "hydrogen_bonds_accepted": 1, "angle_from_the_leaving_atom": 88}, {"atoms": "Si6–F8", "group": "F", "length_ang": 1.627, "bond_order": 0.6, "charge": -0.59, "hydrogen_bonds_accepted": 0, "angle_from_the_leaving_atom": 88}, {"atoms": "Si6–F9", "group": "F", "length_ang": 1.627, "bond_order": 0.6, "charge": -0.6, "hydrogen_bonds_accepted": 0, "angle_from_the_leaving_atom": 88}, {"atoms": "Si6–F10", "group": "F", "length_ang": 1.678, "bond_order": 0.55, "charge": -0.63, "hydrogen_bonds_accepted": 0, "angle_from_the_leaving_atom": 178}], "other_changing_bonds": [{"atoms": "O5–H17", "length_ang": 1.196, "bond_order": 0.42}, {"atoms": "O13–H17", "length_ang": 1.229, "bond_order": 0.4}]}, {"point": "intermediate 2", "what": "an adduct", "molecules": "Si₂H₅O₅F₃ + 3 H₂O", "free_energy_at_25_C_kJ_per_mol": {"ωB97M-V": 24.1, "PBE0-D3(BJ)": 28.2, "r²SCAN-D4": 19.2, "LC-ωPBE-D3(BJ)": 29.9, "ωB97M-V in C-PCM": 26.2}, "energy_without_thermal_terms_by_ωB97M-V_kJ_per_mol": -49.3, "centre": "Si6", "centre's_charge": 2.04, "centre's_neighbours": [{"atoms": "Si6–O5", "group": "OH(Si), which leaves", "length_ang": 1.861, "bond_order": 0.41, "charge": -0.87, "hydrogen_bonds_accepted": 0}, {"atoms": "Si6–O7", "group": "OH", "length_ang": 1.653, "bond_order": 0.72, "charge": -0.88, "hydrogen_bonds_accepted": 1, "angle_from_the_leaving_atom": 88}, {"atoms": "Si6–F8", "group": "F", "length_ang": 1.627, "bond_order": 0.59, "charge": -0.58, "hydrogen_bonds_accepted": 0, "angle_from_the_leaving_atom": 86}, {"atoms": "Si6–F9", "group": "F", "length_ang": 1.621, "bond_order": 0.61, "charge": -0.59, "hydrogen_bonds_accepted": 0, "angle_from_the_leaving_atom": 87}, {"atoms": "Si6–F10", "group": "F", "length_ang": 1.666, "bond_order": 0.56, "charge": -0.62, "hydrogen_bonds_accepted": 0, "angle_from_the_leaving_atom": 177}]}, {"point": "saddle 3", "what": "Between the two ends of its descents, Si6–O5 breaks.", "unstable_mode_per_cm": "109i", "that_mode_mostly_changes": ["O5–Si6"], "free_energy_at_25_C_kJ_per_mol": {"ωB97M-V": 24.1, "PBE0-D3(BJ)": 31.5, "r²SCAN-D4": 23.3, "LC-ωPBE-D3(BJ)": 34.0, "ωB97M-V in C-PCM": 26.4}, "energy_without_thermal_terms_by_ωB97M-V_kJ_per_mol": -44.4, "note": "By ωB97M-V, with the thermal terms, it lies under a neighbouring minimum, and so is no barrier from that side.", "centre": "Si6", "centre's_charge": 2.06, "centre's_neighbours": [{"atoms": "Si6–O5", "group": "OH(Si), which leaves", "length_ang": 2.196, "bond_order": 0.24, "charge": -0.87, "hydrogen_bonds_accepted": 0}, {"atoms": "Si6–O7", "group": "OH", "length_ang": 1.606, "bond_order": 0.82, "charge": -0.92, "hydrogen_bonds_accepted": 0, "angle_from_the_leaving_atom": 87}, {"atoms": "Si6–F8", "group": "F", "length_ang": 1.606, "bond_order": 0.62, "charge": -0.58, "hydrogen_bonds_accepted": 0, "angle_from_the_leaving_atom": 81}, {"atoms": "Si6–F9", "group": "F", "length_ang": 1.607, "bond_order": 0.62, "charge": -0.58, "hydrogen_bonds_accepted": 0, "angle_from_the_leaving_atom": 80}, {"atoms": "Si6–F10", "group": "F", "length_ang": 1.633, "bond_order": 0.59, "charge": -0.61, "hydrogen_bonds_accepted": 0, "angle_from_the_leaving_atom": 174}]}, {"point": "the products' complex", "molecules": "SiH₂O₂F₃⁻ + SiH₄O₄ + H₃O⁺ + H₂O", "free_energy_at_25_C_kJ_per_mol": {"ωB97M-V": 18.1, "PBE0-D3(BJ)": 16.5, "r²SCAN-D4": 9.6, "LC-ωPBE-D3(BJ)": 20.8, "ωB97M-V in C-PCM": 28.8}, "energy_without_thermal_terms_by_ωB97M-V_kJ_per_mol": -56.2, "centre": "Si6", "centre's_charge": 2.02, "centre's_neighbours": [{"atoms": "Si6–O5", "group": "OH(Si), which leaves", "length_ang": 5.341, "bond_order": 0, "charge": -0.89, "hydrogen_bonds_accepted": 1}, {"atoms": "Si6–O7", "group": "OH", "length_ang": 1.672, "bond_order": 0.69, "charge": -0.87, "hydrogen_bonds_accepted": 1}, {"atoms": "Si6–F8", "group": "F", "length_ang": 1.634, "bond_order": 0.6, "charge": -0.6, "hydrogen_bonds_accepted": 0}, {"atoms": "Si6–F9", "group": "F", "length_ang": 1.698, "bond_order": 0.52, "charge": -0.65, "hydrogen_bonds_accepted": 0}, {"atoms": "Si6–F10", "group": "F", "length_ang": 1.712, "bond_order": 0.48, "charge": -0.61, "hydrogen_bonds_accepted": 1}, {"atoms": "Si6–O11", "group": "OH", "length_ang": 1.683, "bond_order": 0.66, "charge": -0.86, "hydrogen_bonds_accepted": 1}]}], "barrier": {"at_25_C_kJ_per_mol": {"ωB97M-V": 32.4, "PBE0-D3(BJ)": 31.5, "r²SCAN-D4": 26.1, "LC-ωPBE-D3(BJ)": 35.3, "ωB97M-V in C-PCM": 34.8}, "range_over_the_methods_kJ_per_mol": 9.2, "that_range_as_percent_of_ωB97M-V's_barrier": 28, "by_ωB97M-V_it_runs": "from the separate reactants to saddle 1", "its_parts_by_ωB97M-V_kJ_per_mol": {"energy_in_a_vacuum": -29.7, "the_continuum": -4.3, "zero_point_energy": 9.6, "thermal_enthalpy": -3.7, "minus_T_times_entropy": 60.5}, "the_same_rise_by_the_structures'_B3LYP-D4_kJ_per_mol": 22.1}, "rates": [{"celsius": 25, "barrier_by_ωB97M-V_kJ_per_mol": 32.4, "log10_of_the_rate_per_second_with_1_mol_per_L_of_etchant": {"ωB97M-V": 7.1, "PBE0-D3(BJ)": 7.3, "r²SCAN-D4": 8.2, "LC-ωPBE-D3(BJ)": 6.6, "ωB97M-V in C-PCM": 6.7}, "log10_of_the_dilute_rate_constant_from_the_separate_reactants_by_ωB97M-V_L_per_mol_s": 7.1}, {"celsius": 80, "barrier_by_ωB97M-V_kJ_per_mol": 43.8, "log10_of_the_rate_per_second_with_1_mol_per_L_of_etchant": {"ωB97M-V": 6.4, "PBE0-D3(BJ)": 6.6, "r²SCAN-D4": 7.6, "LC-ωPBE-D3(BJ)": 6.0, "ωB97M-V in C-PCM": 6.0}}], "another_path": {"mechanism": "associative: the centre takes a new group, and the bond breaks afterwards", "points": ["the reactants' complex", "saddle 1", "intermediate 1", {"point": "saddle 4", "what": "Between the two ends of its descents, Si6–O5 breaks and H21 moves from O12 to O5.", "unstable_mode_per_cm": "564i", "that_mode_mostly_changes": ["O12–H21", "O5–H21"], "free_energy_at_25_C_kJ_per_mol": {"ωB97M-V": 37.2, "PBE0-D3(BJ)": 36.7, "r²SCAN-D4": 28.4, "LC-ωPBE-D3(BJ)": 38.2, "ωB97M-V in C-PCM": 42.3}, "energy_without_thermal_terms_by_ωB97M-V_kJ_per_mol": -16.8, "centre": "Si6", "centre's_charge": 2.02, "centre's_neighbours": [{"atoms": "Si6–O5", "group": "OH(Si), which leaves", "length_ang": 1.902, "bond_order": 0.41, "charge": -0.92, "hydrogen_bonds_accepted": 0}, {"atoms": "Si6–O7", "group": "OH", "length_ang": 1.633, "bond_order": 0.77, "charge": -0.93, "hydrogen_bonds_accepted": 0, "angle_from_the_leaving_atom": 93}, {"atoms": "Si6–F8", "group": "F", "length_ang": 1.629, "bond_order": 0.6, "charge": -0.6, "hydrogen_bonds_accepted": 0, "angle_from_the_leaving_atom": 86}, {"atoms": "Si6–F9", "group": "F", "length_ang": 1.627, "bond_order": 0.6, "charge": -0.6, "hydrogen_bonds_accepted": 0, "angle_from_the_leaving_atom": 85}, {"atoms": "Si6–F10", "group": "F", "length_ang": 1.67, "bond_order": 0.55, "charge": -0.64, "hydrogen_bonds_accepted": 0, "angle_from_the_leaving_atom": 174}], "other_changing_bonds": [{"atoms": "O5–H21", "length_ang": 1.188, "bond_order": 0.43}, {"atoms": "O12–H21", "length_ang": 1.235, "bond_order": 0.39}], "other_imaginary_modes_counted_as_real_per_cm": ["19i"]}, "the products' complex"], "barrier_at_25_C_kJ_per_mol": {"ωB97M-V": 37.2, "PBE0-D3(BJ)": 36.7, "r²SCAN-D4": 30.2, "LC-ωPBE-D3(BJ)": 38.2, "ωB97M-V in C-PCM": 42.3}}, "ways_into_side_wells": [{"from": "intermediate 1", "to": "an adduct", "point": "saddle 5", "what": "Between the two ends of its descents, Si6–O11 forms and H19 moves from O12 to O7.", "unstable_mode_per_cm": "73i", "that_mode_mostly_changes": ["Si6–O11"], "free_energy_at_25_C_kJ_per_mol": {"ωB97M-V": 40.9, "PBE0-D3(BJ)": 43.4, "r²SCAN-D4": 33.7, "LC-ωPBE-D3(BJ)": 42.1, "ωB97M-V in C-PCM": 49.9}, "energy_without_thermal_terms_by_ωB97M-V_kJ_per_mol": -22.8, "centre": "Si6", "centre's_charge": 2.02, "centre's_neighbours": [{"atoms": "Si6–O5", "group": "O(Si), which leaves", "length_ang": 1.691, "bond_order": 0.6, "charge": -1.04, "hydrogen_bonds_accepted": 0}, {"atoms": "Si6–O7", "group": "OH", "length_ang": 1.724, "bond_order": 0.59, "charge": -0.81, "hydrogen_bonds_accepted": 1, "angle_from_the_leaving_atom": 88}, {"atoms": "Si6–F8", "group": "F", "length_ang": 1.651, "bond_order": 0.58, "charge": -0.61, "hydrogen_bonds_accepted": 0, "angle_from_the_leaving_atom": 91}, {"atoms": "Si6–F9", "group": "F", "length_ang": 1.695, "bond_order": 0.53, "charge": -0.64, "hydrogen_bonds_accepted": 0, "angle_from_the_leaving_atom": 170}, {"atoms": "Si6–F10", "group": "F", "length_ang": 1.632, "bond_order": 0.59, "charge": -0.61, "hydrogen_bonds_accepted": 0, "angle_from_the_leaving_atom": 97}, {"atoms": "Si6–O11", "group": "OH₂", "length_ang": 3.118, "bond_order": 0.04, "charge": -0.74, "hydrogen_bonds_accepted": 1, "angle_from_the_leaving_atom": 83}], "other_changing_bonds": [{"atoms": "O7–H19", "length_ang": 1.326, "bond_order": 0.31}, {"atoms": "O12–H19", "length_ang": 1.111, "bond_order": 0.52}]}], "net_reaction": {"about": "That bond's reaction with the neutral reagent, between separate molecules in the continuum with no explicit water, each at 1 mol/L but for water, which is pure. Against eight measured equilibria, ωB97M-V's net reactions are 28 kJ/mol (109%) too favourable for the four in which HF replaces a borate's OH, and 6 (47%) off on average for the rest. Against the NBS tables (Wagman et al., J. Phys. Chem. Ref. Data 11, Suppl. 2, 1982), ωB97M-V in SMD hydrates a lone HF 14 kJ/mol (43%) too weakly, and a water 4 kJ/mol (16%) too strongly, which by itself makes the side with HF too high.", "smiles": "F + O[Si](O)(O)O[Si](O)(F)F >> O[Si](F)(F)F + O[Si](O)(O)O", "free_energy_at_25_C_kJ_per_mol": {"ωB97M-V": -22.5, "PBE0-D3(BJ)": -21.0, "r²SCAN-D4": -25.7, "LC-ωPBE-D3(BJ)": -18.8, "CCSD(T)": -22.6, "ωB97M-V in C-PCM": -18.9}, "energy_without_thermal_terms_by_ωB97M-V_kJ_per_mol": -11.9}, "other_saddles_or_held_points": {"about": "These are the structures' own B3LYP-D4 energies, with no thermal terms, above the reactants' complex. None is on the paths above.", "list": [{"between": ["the products' complex", "an adduct"], "is_a_saddle": true, "energy_kJ_per_mol": 44.9, "changing_bonds_ang": ["O–Si 2.73", "O–H 1.05", "O–H 1.45"]}, {"between": ["an adduct", "an adduct"], "is_a_saddle": true, "energy_kJ_per_mol": 49.8, "changing_bonds_ang": ["O–H 1.15", "O–H 1.29", "O–H 1.63"]}]}, "starts_in_the_search": 9968, "series": ["Si–OSi(OH)₃, with OH or F on the centre, in which what changes is the number of F groups on the centre", "M(OH)F₂–OM(OH)₃, in which what changes is the element M", "Si(OH)F₂–OSi(OH)₃ with each etchant"], "structures_ang": {"the separate cluster": ["O -1.873 1.685 -0.777", "Si -0.954 0.345 -0.823", "O -0.607 0.201 -2.406", "O -1.655 -0.974 -0.166", "O 0.406 0.544 0.062", "Si 1.476 0.082 1.145", "O 1.828 -1.475 0.961", "F 0.938 0.383 2.619", "F 2.775 0.997 1.005", "H -2.226 1.993 0.071", "H -0.064 -0.541 -2.711", "H -2.493 -1.302 -0.526", "H 2.450 -1.937 1.546"], "the reactants' complex": ["O 0.699 1.246 2.118", "Si 0.682 1.527 0.524", "O 1.549 0.358 -0.224", "O 1.218 3.037 0.227", "O -0.846 1.523 -0.068", "Si -2.002 0.935 -1.002", "O -1.580 -0.299 -1.935", "F -3.248 0.563 -0.074", "F -2.522 2.097 -1.963", "F -1.046 -2.529 -0.848", "O -0.008 -1.257 2.971", "O 1.156 0.023 -2.826", "O 0.800 -2.139 0.552", "H 0.446 0.356 2.466", "H 1.488 0.281 -1.222", "H 2.105 3.293 0.520", "H -1.390 -1.204 -1.532", "H 1.188 -1.276 0.245", "H -0.954 -1.349 3.173", "H 0.456 -1.590 3.757", "H 0.478 -1.947 1.474", "H 0.186 -0.096 -2.794", "H -0.154 -2.353 -0.155", "H 1.297 0.802 -3.386"], "saddle 1": ["O 0.070 3.624 0.190", "Si 0.252 2.024 -0.044", "O -0.030 1.674 -1.601", "O 1.769 1.640 0.466", "O -0.691 1.134 0.938", "Si -1.897 0.102 1.209", "O -1.966 -1.307 0.386", "F -2.419 0.121 2.720", "F -3.155 0.844 0.497", "F -0.248 -1.126 2.253", "O 1.726 -2.090 -1.090", "O 1.878 -0.945 1.230", "O -0.573 -0.942 -2.067", "H -0.696 4.078 -0.194", "H -0.216 0.732 -1.854", "H 2.540 2.049 0.044", "H -1.357 -1.981 0.733", "H 1.613 -3.052 -1.049", "H 1.830 -1.437 0.337", "H 0.900 -1.744 -1.509", "H -1.242 -1.182 -1.392", "H 1.982 0.015 0.997", "H -0.952 -1.194 -2.924", "H 0.882 -1.040 1.725"], "intermediate 1": ["O -1.925 0.726 2.878", "Si -1.053 0.556 1.506", "O -1.773 1.351 0.284", "O 0.381 1.320 1.782", "O -0.836 -1.002 1.143", "Si 0.169 -2.153 0.517", "O 1.506 -1.695 -0.403", "F -0.245 -3.715 0.771", "F 1.135 -2.206 1.915", "F -0.729 -2.213 -0.947", "O 1.792 2.259 -0.370", "O 1.281 0.363 -1.970", "O -1.302 0.134 -2.130", "H -2.788 0.291 2.946", "H -1.673 0.989 -0.628", "H 0.955 1.007 2.498", "H -1.304 -0.812 -1.862", "H 2.321 -1.603 0.116", "H 1.423 3.113 -0.646", "H 1.301 2.008 0.450", "H 1.423 -0.471 -1.403", "H 1.489 1.174 -1.350", "H 0.286 0.376 -2.158", "H -1.834 0.204 -2.938"], "saddle 2": ["O 1.889 0.326 -1.313", "Si 1.271 1.269 -0.137", "O 2.461 2.046 0.650", "O 0.200 2.363 -0.699", "O 0.449 0.327 0.964", "Si 0.886 -1.244 1.786", "O -0.055 -2.035 0.671", "F 2.452 -0.902 1.509", "F 0.203 -0.646 3.137", "F 1.307 -2.659 2.583", "O -0.336 -1.176 -1.921", "O -2.025 0.928 -1.535", "O -1.920 0.823 1.099", "H 1.228 -0.269 -1.743", "H 3.079 2.607 0.158", "H -0.613 2.023 -1.139", "H -0.718 0.567 1.071", "H -0.105 -2.996 0.794", "H -0.314 -1.611 -1.035", "H -0.408 -1.890 -2.573", "H -1.570 0.103 -1.838", "H -2.747 1.105 -2.156", "H -2.415 0.106 1.530", "H -2.198 0.835 0.137"], "intermediate 2": ["O 1.784 0.389 -1.396", "Si 1.214 1.344 -0.213", "O 2.408 2.190 0.481", "O 0.119 2.442 -0.686", "O 0.416 0.351 0.900", "Si 0.979 -1.200 1.760", "O 0.029 -2.047 0.707", "F 2.490 -0.730 1.380", "F 0.327 -0.588 3.112", "F 1.543 -2.549 2.558", "O -0.387 -1.189 -1.889", "O -2.027 0.998 -1.591", "O -2.037 0.789 1.112", "H 1.125 -0.254 -1.760", "H 3.185 1.726 0.828", "H -0.703 2.090 -1.109", "H -0.622 0.537 1.028", "H 0.023 -3.008 0.840", "H -0.346 -1.626 -1.007", "H -0.456 -1.900 -2.543", "H -1.585 0.158 -1.862", "H -2.674 1.212 -2.279", "H -2.507 0.020 1.471", "H -2.298 0.847 0.159"], "saddle 3": ["O -0.937 2.261 -0.079", "Si -1.522 0.819 -0.561", "O -2.533 1.034 -1.816", "O -2.417 0.037 0.553", "O -0.223 -0.148 -0.941", "Si -0.098 -2.321 -1.237", "O 0.168 -2.450 0.342", "F -1.580 -2.075 -1.804", "F 1.083 -1.842 -2.215", "F -0.013 -3.906 -1.623", "O 1.072 1.706 1.690", "O -0.302 -0.599 2.218", "O 2.238 0.818 -0.639", "H -0.232 2.243 0.613", "H -2.235 1.541 -2.586", "H -1.887 -0.271 1.323", "H 2.910 0.117 -0.677", "H 0.697 0.242 -0.881", "H 1.533 2.304 2.297", "H 1.718 1.460 0.990", "H -0.276 -0.955 3.120", "H 0.053 -1.705 0.989", "H 0.262 0.212 2.217", "H 2.520 1.478 -1.294"], "the products' complex": ["O -0.559 -1.548 -0.704", "Si 0.094 -0.885 -2.068", "O -0.423 0.640 -2.232", "O -0.231 -1.771 -3.398", "O 1.729 -0.924 -1.913", "Si -1.681 1.485 1.418", "O -1.119 2.027 -0.060", "F -3.232 1.775 1.845", "F -1.197 2.915 2.196", "F -2.194 0.043 0.652", "O -0.723 0.555 2.442", "O 2.877 -0.384 0.568", "O 0.771 -1.366 1.578", "H -1.310 -1.062 -0.292", "H -0.687 1.169 -1.431", "H -1.152 -1.931 -3.654", "H 2.231 -1.646 -2.323", "H 1.664 -0.932 1.267", "H -0.698 2.900 -0.040", "H 0.191 -0.621 1.972", "H 2.594 -0.469 -0.372", "H -0.241 1.070 3.108", "H 2.987 0.568 0.723", "H 0.309 -1.610 0.720"], "saddle 4": ["O -0.059 -1.865 -0.766", "Si 0.042 -0.754 0.408", "O 1.543 -0.142 0.649", "O -0.468 -1.286 1.863", "O -0.884 0.504 -0.112", "Si -1.392 1.235 -1.793", "O -1.115 -0.169 -2.581", "F -0.214 2.331 -1.540", "F -2.811 1.559 -1.067", "F -1.878 2.012 -3.188", "O 1.719 -3.773 -1.053", "O -1.107 2.280 1.515", "O 1.496 2.502 1.755", "H 0.613 -2.602 -0.887", "H 2.227 -0.692 1.063", "H -1.300 -1.780 1.925", "H -0.761 -0.932 -2.074", "H 2.187 -3.712 -1.902", "H 1.883 2.522 2.644", "H 1.320 -4.659 -1.054", "H -1.044 1.347 0.710", "H -1.540 1.989 2.336", "H -0.144 2.479 1.741", "H 1.688 1.604 1.409"], "saddle 5": ["O 1.165 -0.350 2.373", "Si -0.172 0.373 1.808", "O -1.020 0.700 3.172", "O 0.200 1.782 0.998", "O -1.037 -0.433 0.734", "Si -1.268 -1.598 -0.470", "O -1.675 -0.318 -1.552", "F -0.014 -2.502 0.109", "F -1.274 -2.615 -1.825", "F -2.641 -2.231 0.145", "O 1.399 -0.436 -1.592", "O -1.000 2.006 -1.276", "O 2.999 -0.980 0.541", "H 1.883 -0.589 1.723", "H -1.897 1.100 3.082", "H 0.669 2.501 1.449", "H -1.790 -0.578 -2.479", "H 2.508 -0.764 -0.291", "H -1.338 0.957 -1.411", "H 1.179 0.499 -1.724", "H -1.781 2.583 -1.204", "H 1.648 -0.758 -2.472", "H -0.513 2.040 -0.385", "H 3.768 -0.389 0.546"]}, "run_times": ["search by a learned potential (OrbMol-v2) plus a model of solvation (24 atoms): 813 s on 32 vCPUs (AMD EPYC).", "convergence of saddles, with the descents to their ends, by B3LYP-D4 in C-PCM water, in PySCF, 7 runs (24 atoms): 467 to 716 s each on 8 vCPUs (AMD EPYC).", "relaxation of the lowest candidates by B3LYP-D4 in C-PCM water, in PySCF, 6 runs (24 atoms): 145 to 442 s each on 8 vCPUs (AMD EPYC, Intel Xeon).", "vibrations by B3LYP-D4 in C-PCM water, in PySCF, 10 runs (13 to 24 atoms): 144 to 1,165 s each on 16 vCPUs (AMD EPYC, Intel Xeon).", "def2-TZVPD single points in PySCF, in four functionals in SMD water, and in ωB97M-V also in C-PCM and a vacuum, 19 runs (2 to 24 atoms): 11 to 1,456 s each on 4 vCPUs (AMD EPYC, Intel Xeon).", "search by a learned potential (OrbMol-v2) plus a model of solvation, 3 runs (11 to 13 atoms): 125 to 238 s each on 16 vCPUs (AMD EPYC).", "relaxation of the lowest candidates by B3LYP-D4 in C-PCM water, in PySCF, 9 runs (2 to 13 atoms): 12 to 459 s each on 4 vCPUs (AMD EPYC, Intel Xeon).", "vibrations by B3LYP-D4 in C-PCM water, in PySCF, 5 runs (2 to 11 atoms): 7 to 113 s each on 4 vCPUs (AMD EPYC, Intel Xeon).", "search by a learned potential (OrbMol-v2) plus a model of solvation, 3 runs (2 to 9 atoms): 11 to 208 s each on 4 vCPUs (AMD EPYC)."]}